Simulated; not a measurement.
{"formula": "Fe5NiSi2", "space_group": "P-4m2", "property": "electric field gradients and quadrupole couplings", "method": {"name": "r²SCAN", "program": "our DFT code", "known_error": "In our tests on 74 crystals, none a known magnet or with a U, 83 quadrupole couplings lay typically 10% from the measured ones, but small ones can be far off, and in four salts with nearly degenerate d orbitals Fe's Mössbauer splittings were mostly 1.6 to 3 times too large."}, "notes": ["The gradients are for atoms at rest. Vzz is the tensor's principal value of largest size. A coupling is the size of eQVzz/h, for the isotope's tabulated quadrupole moment Q (Stone, IAEA, INDC(NDS)-0833, 2021). A site's number counts its element's sites in the structure's order.", "The gradient at Ni is less sure than the known error says. In our repeats of gradients over 0.3 × 10²¹ V/m² that passed our other checks, our DFT code's and VASP's sizes differed by over a quarter at 17 of 48 sites of Ni and 12 of 44 of Ir, against 4% of all others.", "The gradients are those of the magnetic state, whose order, uneven filling of the orbitals or slight distortion can give a site a gradient or an asymmetry that the structure's symmetry forbids. Where it makes a site's atoms differ, the largest is given. An NQR line leaves out the hyperfine field of that order, which would split it.", "The remaining notes are on the crystal's structure and ground state.", "r²SCAN can give a metal moments that are too large, or that the real one lacks, and can choose the wrong order."], "caution": "Some of these results are doubtful; see the notes after them.", "structure": {"cell": {"a": 3.98, "c": 5.596}, "sites": [["Fe", "1a", 0, 0, 0], ["Fe", "1b", 0.5, 0.5, 0], ["Fe", "1c", 0.5, 0.5, 0.5], ["Fe", "2g", 0, 0.5, 0.244], ["Ni", "1d", 0, 0, 0.5], ["Si", "2g", 0, 0.5, 0.7456]], "relaxed_in": "r²SCAN", "starting_structure": "a guess, made by putting other elements into another crystal's structure, and relaxing or resizing it with learned potentials"}, "values": {"sites": {"Fe1": {"Vzz_1e21_V_per_m2": 1.76, "asymmetry": 0.0}, "Fe2": {"Vzz_1e21_V_per_m2": -0.6, "asymmetry": 0.0}, "Fe3": {"Vzz_1e21_V_per_m2": -0.93, "asymmetry": 0.0}, "Fe4": {"Vzz_1e21_V_per_m2": -1.43, "asymmetry": 0.79}, "Ni": {"Vzz_1e21_V_per_m2": 1.4, "asymmetry": 0.0, "Vzz_axis": "along c", "isotope": "61Ni", "quadrupole_coupling_size_MHz": 5.47, "highest_NQR_line_MHz": 2.73}, "Si": {"Vzz_1e21_V_per_m2": -0.74, "asymmetry": 0.96}}}, "ground_state": {"method": "r²SCAN", "program": "our DFT code", "energy_above_hull_meV_per_atom": 0, "magnetic_order": "ferromagnetic"}, "notes_on_the_results": {"notes": ["By Löwdin's projections, Ni's d orbitals hold 8.87 electrons, and dxy + dx²−y² − (dxz + dyz)/2 − dz² is +0.03, with z along the axis of Vzz. These counts move charge from anions to cations, so they compare only between sites with like neighbours, and to about 0.03 electron. A positive imbalance makes Vzz more positive, but uneven p orbitals, which aren't counted, often outweigh it.", "At Fe1, Fe2, Fe3, Fe4 and Si, a coarser mesh of k-points may change the gradient by up to a quarter, or by 0.04 × 10²¹ V/m² where it is small.", "Where the asymmetry is near 1, Vzz's sign and axis say little."]}, "run_times": {"this_property": ["Our DFT code, r²SCAN single point with electric field gradients, 2 runs (8 atoms, spin-polarised): 60 s (2,048 k-points) and 1.8 min (4,500 k-points) on 16 vCPUs (AMD EPYC).", "Our DFT code, r²SCAN single point (8 atoms, 972 k-points, spin-polarised): 2.0 min on 4 vCPUs (AMD EPYC).", "Together these used 53 vCPU-minutes."]}}